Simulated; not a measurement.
{"formula": "CsLiFe2Cl8", "space_group": "C2/m", "property": "electric field gradients and quadrupole couplings", "method": {"name": "r²SCAN+U+rVV10 (U = 2.5 eV on Fe)", "program": "dft", "known_error": "In our tests on 74 crystals, none a known magnet or with a U, 83 quadrupole couplings lay typically 10% from the measured ones, but small ones can be far off, and in four salts with nearly degenerate d orbitals Fe's Mössbauer splittings were mostly 1.6 to 3 times too large."}, "notes": ["The gradients are for atoms at rest. Vzz is the tensor's principal value of largest size. A coupling is the size of eQVzz/h, for the isotope's tabulated quadrupole moment Q (Stone, IAEA, INDC(NDS)-0833, 2021). A site's number counts its element's sites in the structure's order.", "The gradients are those of the magnetic state, whose order, uneven filling of the orbitals or slight distortion can give a site a gradient or an asymmetry that the structure's symmetry forbids. Where it makes a site's atoms differ, the largest is given. An NQR line leaves out the hyperfine field of that order, which would split it.", "The remaining notes are on the crystal's structure and ground state.", "In our tests on five chlorides and bromides, the gap in r²SCAN with a U was up to 1.5 eV too narrow.", "r²SCAN+U+rVV10 can choose the wrong magnetic order, or give one to a crystal that really has none."], "caution": "Some of these results are doubtful; see the notes after them.", "values": {"sites": {"Cs": {"Vzz_1e21_V_per_m2": -7.56, "asymmetry": 0.81, "isotope": "133Cs", "quadrupole_coupling_size_MHz": 0.627, "highest_NQR_line_MHz": 0.125}, "Li": {"Vzz_1e21_V_per_m2": -0.038, "asymmetry": 1.0, "isotope": "7Li", "quadrupole_coupling_size_MHz": 0.036, "highest_NQR_line_MHz": 0.021}, "Fe": {"Vzz_1e21_V_per_m2": -1.44, "asymmetry": 0.45}, "Cl1": {"Vzz_1e21_V_per_m2": 10.5, "asymmetry": 0.28, "Vzz_axis": "towards a neighbouring Fe", "isotope": "35Cl", "quadrupole_coupling_size_MHz": 20.8, "highest_NQR_line_MHz": 10.5}, "Cl2": {"Vzz_1e21_V_per_m2": 10.1, "asymmetry": 0.18, "Vzz_axis": "towards a neighbouring Fe", "isotope": "35Cl", "quadrupole_coupling_size_MHz": 19.9, "highest_NQR_line_MHz": 9.98}, "Cl3": {"Vzz_1e21_V_per_m2": 10.2, "asymmetry": 0.14, "Vzz_axis": "towards a neighbouring Fe", "isotope": "35Cl", "quadrupole_coupling_size_MHz": 20.1, "highest_NQR_line_MHz": 10.1}}}, "structure": {"cell": {"a": 10.181, "b": 7.153, "c": 9.5, "beta": 102.24}, "sites": [["Cs", "2a", 0, 0, 0], ["Li", "2c", 0, 0, 0.5], ["Fe", "4i", 0.4033, 0, 0.7005], ["Cl", "4i", 0.2454, 0, 0.5035], ["Cl", "4i", 0.3281, 0, 0.9022], ["Cl", "8j", 0.0354, 0.2525, 0.701]], "relaxed_in": "r²SCAN+U+rVV10 (U = 2.5 eV on Fe)", "starting_structure": "a calculated one from the Alexandria database"}, "ground_state": {"method": "r²SCAN+U+rVV10", "program": "dft", "energy_above_hull_meV_per_atom": 33, "magnetic_order": "antiferromagnetic"}, "notes_on_the_results": {"notes": ["By Löwdin's projections, Cl1's p orbital along the axis of Vzz holds 1.75 electrons, and the two across it 1.91 each on average; Cl2's p orbital along the axis of Vzz holds 1.74 electrons, and the two across it 1.89 each on average; Cl3's p orbital along the axis of Vzz holds 1.75 electrons, and the two across it 1.90 each on average. These counts move charge from anions to cations, so they compare only between sites with like neighbours, and to about 0.03 electron. In our tests an imbalance of under 0.2 electron followed the gradient poorly.", "Where the asymmetry is near 1, Vzz's sign and axis say little."]}, "run_times": {"this_property": ["r²SCAN+U+rVV10 single point with electric field gradients (24 atoms, 64 k-points, spin-polarised): 45 s on 16 vCPUs (Intel Xeon).", "r²SCAN+U+rVV10 single point (24 atoms, 64 k-points, spin-polarised): 71 s on 16 vCPUs (Intel Xeon).", "Together these used 31 vCPU-minutes."]}}